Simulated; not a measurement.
{"material": "amorphous Si₅₁Ca₄₉ oxide", "family": "silicate glasses and oxynitrides", "design": {"base": "Si", "second": "Ca", "second_percent": 49, "third": null, "third_percent": 0, "fourth": null, "fourth_percent": 0, "nitrogen": 0}, "nominal_atomic_percent": {"Ca": 19.52, "O": 60.16, "Si": 20.32}, "method": "One cell of this glass, which learned potentials quenched from the melt and DFT then relaxed. One cell's values scatter about the glass's. Springs kept the hot anions from pairing. So fast a quench leaves more disorder than a real glass has, and the composition may really crystallise or unmix. VASP then calculated the cells in r²SCAN+rVV10 at one k-point, without spin. A learned potential proposes how the ions follow a strain or a field, and directions in which it slides are pinned. That can leave one cell's modulus a fifth too high. The moduli are Voigt's averages, an upper bound. Neighbours are counted within 1.32 times the cation's usual distance to its three nearest anions, and their means are over the cations. The mean bond length averages each kind of bond's median. The formation energy is from the elements' crystals and molecules, with no correction. The electrons' responses are plain r²SCAN's. The spectrum is of independent electrons on a finer mesh, with the empty bands raised by HSE06's shift. Tauc's line is fitted where α is 30,000 to 200,000 per cm, and no gap is given where it ends well below the cells' lowest transitions. The index is at 633 nm, from ε∞ in a finite field, with that spectrum's dispersion.", "check_against_measurements": {"summary": "Against measurements on dense films and bulk glasses of oxides and oxynitrides, this method's mean error, and its root-mean-square error in a change, were: density 1% low and 5% (45 cases); Young's modulus 18% low and 21% (29 cases); index 1% high and 3% (34 cases); dielectric constant κ 3% low and 37% (76 cases); Tauc gap 13% low and 23% (31 cases, and 1 with no value). Over amorphous materials of all sorts, they were 1% high and 2% for 50 bond lengths, and 1% high and 13% for 53 coordination numbers. No formation energy or thermal conductivity was compared.", "properties": {"density": {"bar": "met", "least_change_taken_as_resolved": "12%"}, "Young's modulus": {"bar": "missed, with an error in a change of 21% (23% among films), against a bar of 11% and 64% for predicting no change", "least_change_taken_as_resolved": "26%"}, "refractive index": {"bar": "missed, with an error in a change of 4.1% among films, against a bar of 3.5% and 19% for predicting no change", "least_change_taken_as_resolved": "7%"}, "dielectric constant κ": {"bar": "missed, with an error in a change of 37% (45% among films), against a bar of 15% and 90% for predicting no change", "least_change_taken_as_resolved": "57%"}, "Tauc gap": {"bar": "missed, with an error in a change of 23%, against a bar of 9% and 39% for predicting no change", "least_change_taken_as_resolved": "26%"}, "mean bond length": {"bar": "missed, with an error in a change of 2.7% among films, against a bar of 2% and 22% for predicting no change", "least_change_taken_as_resolved": "4%"}, "mean coordination number": {"bar": "missed, with an error in a change of 13% (15% among films), against a bar of 10% and 69% for predicting no change", "least_change_taken_as_resolved": "17%"}}}, "atoms_in_the_cell": {"Ca": 19, "O": 59, "Si": 20}, "density_g_per_cm3": 2.753, "youngs_modulus_gpa": 63.375, "mean_coordination": 4.949, "mean_bond_length_angstrom": 2.065, "formation_energy_ev_per_atom": -3.218, "bulk_modulus_gpa": 51.621, "shear_modulus_gpa": 24.462, "failures": [], "structure_from_the_learned_potential": {"cubic_cell_side_angstrom": 11.115, "positions_angstrom": {"Ca": [[0.029, 0.584, 8.371], [4.437, 5.512, 3.14], [10.106, 7.018, 6.969], [7.456, 3.184, 10.322], [10.21, 1.668, 4.771], [7.657, 5.296, 4.563], [3.879, 2.564, 8.539], [2.659, 6.046, 10.795], [7.51, 1.35, 7.061], [5.169, 0.353, 4.338], [1.235, 10.347, 4.625], [0.137, 4.871, 3.744], [6.774, 8.555, 6.794], [8.469, 10.956, 2.739], [7.255, 7.007, 10.1], [10.398, 5.756, 10.404], [1.379, 4.516, 7.95], [4.632, 9.203, 9.508], [2.565, 1.873, 2.54]], "O": [[4.339, 8.383, 2.742], [7.757, 6.345, 6.701], [9.123, 5.024, 2.924], [10.181, 4.765, 7.846], [9.714, 3.61, 0.708], [5.867, 8.289, 0.085], [1.3, 1.594, 4.608], [8.385, 0.22, 5.398], [8.288, 5.653, 0.424], [1.102, 4.347, 10.35], [2.554, 3.029, 6.632], [10.126, 10.114, 4.046], [0.438, 9.346, 9.391], [9.4, 10.52, 9.946], [2.789, 8.004, 9.624], [2.897, 0.366, 6.163], [5.453, 7.143, 8.532], [5.846, 9.292, 4.815], [0.647, 6.743, 8.685], [3.796, 2.165, 4.394], [4.688, 10.337, 1.064], [2.573, 8.355, 4.959], [5.536, 4.901, 7.172], [0.389, 1.831, 0.203], [1.6, 2.198, 9.024], [7.247, 10.618, 0.294], [9.969, 3.9, 5.328], [6.219, 6.858, 3.722], [10.754, 9.242, 0.801], [4.213, 9.335, 6.973], [6.983, 9.731, 8.866], [0.738, 3.278, 2.319], [7.63, 1.188, 9.325], [0.79, 6.89, 0.709], [10.824, 10.773, 6.382], [6.07, 3.978, 3.739], [7.323, 3.461, 1.535], [9.398, 7.844, 9.972], [6.777, 1.38, 3.166], [2.895, 2.636, 0.212], [0.381, 6.75, 5.184], [9.812, 2.124, 7.271], [4.142, 4.916, 0.946], [7.841, 3.736, 6.797], [6.771, 9.259, 2.421], [3.482, 5.107, 8.777], [8.954, 8.832, 6.26], [2.279, 6.006, 3.558], [2.323, 9.071, 1.108], [3.895, 0.186, 8.701], [9.875, 1.521, 2.402], [7.47, 5.004, 9.051], [0.889, 8.266, 3.049], [4.878, 2.566, 1.796], [3.629, 6.745, 6.71], [5.248, 3.126, 10.285], [5.444, 0.618, 6.603], [3.051, 10.753, 3.069], [1.735, 8.664, 7.301]], "Si": [[2.636, 1.931, 5.48], [1.424, 8.139, 8.83], [5.826, 8.383, 3.518], [9.533, 10.163, 5.57], [1.456, 2.788, 10.506], [4.366, 3.403, 0.465], [9.554, 3.659, 6.872], [8.585, 4.552, 1.515], [0.877, 8.316, 1.405], [6.284, 2.813, 2.67], [3.076, 8.241, 6.502], [10.22, 9.15, 10.35], [4.514, 5.986, 7.909], [1.543, 7.263, 4.2], [4.126, 11.012, 7.162], [6.152, 9.58, 0.936], [7.14, 5.08, 7.506], [10.708, 2.522, 1.488], [3.531, 9.638, 2.028], [7.751, 10.782, 9.811]]}}, "structure_relaxed_by_dft": {"cubic_cell_side_angstrom": 11.099, "positions_angstrom": {"Ca": [[0.07, 0.587, 8.351], [4.43, 5.479, 3.147], [10.085, 7.008, 6.975], [7.457, 3.174, 10.31], [10.195, 1.678, 4.776], [7.655, 5.296, 4.566], [3.906, 2.576, 8.498], [2.637, 6.034, 10.784], [7.5, 1.345, 7.051], [5.163, 0.357, 4.346], [1.234, 10.339, 4.62], [0.15, 4.849, 3.753], [6.776, 8.537, 6.791], [8.461, 10.94, 2.755], [7.249, 6.996, 10.085], [10.363, 5.723, 10.35], [1.379, 4.519, 7.929], [4.629, 9.195, 9.492], [2.562, 1.876, 2.532]], "O": [[4.327, 8.374, 2.74], [7.752, 6.333, 6.7], [9.121, 4.987, 2.938], [10.157, 4.757, 7.878], [9.692, 3.609, 0.692], [5.861, 8.273, 0.083], [1.291, 1.603, 4.592], [8.376, 0.218, 5.381], [8.273, 5.672, 0.447], [1.095, 4.342, 10.33], [2.55, 3.052, 6.606], [10.122, 10.088, 4.033], [0.448, 9.333, 9.381], [9.383, 10.502, 9.914], [2.802, 7.985, 9.608], [2.887, 0.38, 6.153], [5.456, 7.136, 8.512], [5.827, 9.279, 4.827], [0.657, 6.731, 8.669], [3.793, 2.173, 4.377], [4.676, 10.325, 1.058], [2.574, 8.351, 4.942], [5.528, 4.881, 7.168], [0.381, 1.827, 0.188], [1.623, 2.201, 8.995], [7.239, 10.6, 0.29], [9.98, 3.904, 5.351], [6.203, 6.842, 3.73], [10.719, 9.227, 0.797], [4.215, 9.334, 6.962], [6.963, 9.728, 8.843], [0.738, 3.278, 2.306], [7.613, 1.195, 9.307], [0.764, 6.871, 0.694], [10.817, 10.761, 6.37], [6.081, 3.974, 3.743], [7.31, 3.456, 1.528], [9.386, 7.826, 9.925], [6.761, 1.366, 3.156], [2.887, 2.639, 0.219], [0.387, 6.738, 5.2], [9.803, 2.111, 7.279], [4.137, 4.918, 0.941], [7.836, 3.724, 6.795], [6.756, 9.248, 2.427], [3.476, 5.1, 8.769], [8.945, 8.815, 6.25], [2.277, 5.986, 3.563], [2.305, 9.05, 1.107], [3.873, 0.186, 8.702], [9.851, 1.531, 2.403], [7.46, 4.992, 9.053], [0.871, 8.237, 3.046], [4.864, 2.57, 1.801], [3.63, 6.736, 6.691], [5.247, 3.118, 10.267], [5.421, 0.658, 6.609], [3.039, 10.743, 3.068], [1.743, 8.661, 7.288]], "Si": [[2.628, 1.944, 5.463], [1.435, 8.13, 8.815], [5.81, 8.37, 3.525], [9.528, 10.145, 5.558], [1.459, 2.782, 10.481], [4.36, 3.399, 0.462], [9.547, 3.65, 6.891], [8.572, 4.55, 1.518], [0.856, 8.295, 1.402], [6.277, 2.808, 2.666], [3.083, 8.239, 6.484], [10.203, 9.134, 10.325], [4.507, 5.978, 7.896], [1.541, 7.251, 4.201], [4.111, 11.007, 7.16], [6.142, 9.566, 0.937], [7.132, 5.067, 7.506], [10.688, 2.52, 1.475], [3.516, 9.625, 2.022], [7.738, 10.773, 9.793]]}}, "run_times": ["melt and quench on the learned potential PET-MAD-S 1.6, 6 runs (98 to 100 atoms): 3,432 to 4,576 s each on 4 vCPUs (AMD EPYC, Intel Xeon).", "r²SCAN+rVV10 relaxation in VASP, 6 runs (98 to 100 atoms): 260 to 556 s each on 16 vCPUs (AMD EPYC, Intel Xeon).", "r²SCAN response to a field in VASP, 4 runs (98 to 100 atoms): 833 to 2,297 s each on 16 vCPUs (AMD EPYC, Intel Xeon).", "r²SCAN+rVV10 force constants in VASP, 4 runs (98 to 100 atoms): 438 to 1,068 s each on 16 vCPUs (AMD EPYC, Intel Xeon).", "r²SCAN+rVV10 elastic constants in VASP, 6 runs (98 to 100 atoms): 647 to 1,082 s each on 16 vCPUs (AMD EPYC, Intel Xeon).", "HSE06 levels in VASP, 4 runs (98 to 100 atoms): 130 to 263 s each on 16 vCPUs (AMD EPYC, Intel Xeon).", "r²SCAN optical spectrum in VASP, 4 runs (98 to 100 atoms): 513 to 703 s each on 16 vCPUs (AMD EPYC, Intel Xeon)."]}